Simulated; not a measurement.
{"formula": "LiSr3Bi2H", "space_group": "Pnma", "property": "electric field gradients and quadrupole couplings", "method": {"name": "r²SCAN+rVV10", "program": "dft", "known_error": "In our tests on 74 crystals, 83 quadrupole couplings of various elements lay typically 10% from the measured ones, and within 25% four times in five, though small ones can be far off."}, "notes": ["The gradients are for atoms at rest. Vzz is the tensor's principal value of largest size. A coupling is the size of eQVzz/h, for the isotope's tabulated quadrupole moment Q (Stone, IAEA, INDC(NDS)-0833, 2021, and for Bi arXiv:2503.19488). A site's number counts its element's sites in the structure's order. The gradients are calculated with harder PAW data than usual, which can change the gradients at elements other than Bi by about a tenth.", "Spin–orbit coupling is left out, which can move the gradients at and beside Bi. In our tests it moved some heavy elements' by next to nothing, and Bi's in Bi₂Se₃ by over half.", "Our tests had no ²H.", "The remaining notes are on the crystal's structure and ground state.", "Without spin–orbit coupling, the gap in r²SCAN+rVV10 of a compound of Pb, Bi or Po can be far wider than the real one, as it is in PbTe and Bi₂Te₃.", "With spin–orbit coupling a gap in r²SCAN+rVV10 is usually too narrow, so it needn't be nearer the real one than the gap without."], "caution": "Some of these results are doubtful; see the notes after them.", "values": {"sites": {"Li": {"Vzz_1e21_V_per_m2": 0.096, "asymmetry": 0.43, "isotope": "7Li", "quadrupole_coupling_size_MHz": 0.093, "highest_NQR_line_MHz": 0.048}, "Sr1": {"Vzz_1e21_V_per_m2": -1.15, "asymmetry": 0.08, "isotope": "87Sr", "quadrupole_coupling_size_MHz": 8.46, "highest_NQR_line_MHz": 1.41}, "Sr2": {"Vzz_1e21_V_per_m2": 2.31, "asymmetry": 0.5, "isotope": "87Sr", "quadrupole_coupling_size_MHz": 17.1, "highest_NQR_line_MHz": 2.79}, "Sr3": {"Vzz_1e21_V_per_m2": 2.14, "asymmetry": 0.41, "isotope": "87Sr", "quadrupole_coupling_size_MHz": 15.8, "highest_NQR_line_MHz": 2.59}, "Bi1": {"Vzz_1e21_V_per_m2": 10.8, "asymmetry": 0.91, "Vzz_axis": "at 90° to its shortest bond (to Li)", "isotope": "209Bi", "quadrupole_coupling_size_MHz": 110, "highest_NQR_line_MHz": 17.1}, "Bi2": {"Vzz_1e21_V_per_m2": -6.44, "asymmetry": 0.14, "Vzz_axis": "at 63° to its shortest bond (to Li)", "isotope": "209Bi", "quadrupole_coupling_size_MHz": 65.7, "highest_NQR_line_MHz": 10.9}, "H": {"Vzz_1e21_V_per_m2": -0.031, "asymmetry": 0.19, "isotope": "2H", "quadrupole_coupling_size_MHz": 0.0022, "highest_NQR_line_MHz": 0.0017}}}, "structure": {"cell": {"a": 12.86, "b": 4.785, "c": 13.116}, "sites": [["Li", "4c", 0.1364, 0.25, 0.1432], ["Sr", "4c", 0.0602, 0.25, 0.3764], ["Sr", "4c", 0.2155, 0.25, 0.7103], ["Sr", "4c", 0.3652, 0.25, 0.4377], ["Bi", "4c", 0.3131, 0.25, 0.0127], ["Bi", "4c", 0.4803, 0.25, 0.6775], ["H", "4c", 0.2322, 0.25, 0.2766]], "relaxed_in": "r²SCAN+rVV10", "starting_structure": "a guess, made by putting other elements into another crystal's structure, and relaxing or resizing it with learned potentials"}, "ground_state": {"method": "r²SCAN+rVV10", "program": "dft", "energy_above_hull_meV_per_atom": 0, "magnetic_order": "none"}, "notes_on_the_results": {"notes": ["By Löwdin's projections, Bi1's p orbital along the axis of Vzz holds 1.34 electrons, and the two across it 1.37 each on average; Bi2's p orbital along the axis of Vzz holds 1.38 electrons, and the two across it 1.39 each on average. These counts move charge from anions to cations, so they compare only between sites with like neighbours, and to about 0.03 electron. In our tests an imbalance of under 0.2 electron followed the gradient poorly.", "Where the asymmetry is near 1, Vzz's sign and axis say little."]}, "run_times": {"this_property": ["r²SCAN+rVV10 single point with electric field gradients (28 atoms, 48 k-points, 800 eV cutoff): 80 s on 16 vCPUs (Intel Xeon).", "r²SCAN+rVV10 single point (28 atoms, 48 k-points): 40 s on 16 vCPUs (Intel Xeon).", "Together these used 32 vCPU-minutes."]}}